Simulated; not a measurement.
{"formula": "Nb2Mn3Ru", "space_group": "C2", "property": "orbital make-up of the electronic states", "method": {"name": "r²SCAN, with Löwdin's projections of the states", "program": "our DFT code", "known_error": "In our tests on 61 crystals, our DFT code and VASP agreed within 0.05 eV on a centre and 1 point on a share nine times in ten, but another choice of orbitals often changes a share by 10 to 60% of itself, and typically moves a centre by 0.1 eV, or by 0.3 for an early metal's d and 0.7 for a metal's p."}, "notes": ["Our DFT code projects the states on free atoms' orbitals, made orthogonal by Löwdin's method, and our own script averages over energy, so counts and shares are approximate.", "A shell's centre is the mean energy of the middle 80% of its filled states, over all its element's atoms, and its marks are the means around their 10% and 90% points. Its count includes its share of the bonds, so a formally empty shell has one too.", "Energies are from the Fermi level, and states are counted down to −12 eV, or −17 for Nb 4d. A shell may have gaps between its marks, so its centre is a mean and needn't be a level. Weight in a distant band can pull a mark far out, and the centre too.", "Densities of states are of both spins, and are converged to about 5%, except beside narrow peaks and in dips. Those at the Fermi level are averaged over about 0.1 eV, so beside a steep edge they take in its tail.", "The rest of the states lies in shells that aren't named, such as most elements' outer s, or in no orbital, as between the atoms. Most metals' empty p shells aren't projected on, so their neighbours' counts and shares take in part of that weight.", "The remaining notes are on the crystal's structure and ground state.", "A non-collinear magnetic order, of which none was calculated, may be lower.", "r²SCAN can give a metal moments that are too large, or that the real one lacks, and can choose the wrong order.", "r²SCAN's large moments on Mn made several metals' volumes over 5% too large in our tests."], "caution": "The crystal's structure or ground state is in some doubt; see the notes after the results.", "structure": {"cell": {"a": 8.688, "b": 4.955, "c": 5.026, "beta": 124.52}, "sites": [["Nb", "4c", 0.1229, 0, 0.3721], ["Mn", "2a", 0, 0.5059, 0], ["Mn", "4c", 0.2458, 0.2691, 0.0036], ["Ru", "2b", 0, 0.5183, 0.5]], "relaxed_in": "r²SCAN", "starting_structure": "a calculated one from the Alexandria database"}, "values": {"filled_shells": {"Nb 4d": {"electrons_per_atom": 4.3, "centre_eV": -2.05, "lower_mark_eV": -4.4, "upper_mark_eV": -0.3}, "Mn 3d": {"electrons_per_atom": 5.6, "centre_eV": -2.8, "lower_mark_eV": -4.4, "upper_mark_eV": -0.8}, "Ru 4d": {"electrons_per_atom": 7.4, "centre_eV": -2.92, "lower_mark_eV": -4.7, "upper_mark_eV": -1.0}}, "states_at_the_fermi_level_per_eV_per_atom": 1.04, "mean_states_per_eV_per_atom_in_ranges_from_the_fermi_level": {"−1.5 to 0 eV": 1.05, "−0.3 to 0 eV": 1.11, "0 to 0.3 eV": 0.97, "0 to 1.5 eV": 0.96}, "shares_at_the_fermi_level_percent": {"Nb 4d": 44, "Mn 3d": 34, "Ru 4d": 9, "the rest": 13}, "states_at_the_fermi_level_per_eV_per_atom_of_its_element": {"Nb 4d": 1.36, "Mn 3d": 0.71, "Ru 4d": 0.59}}, "ground_state": {"method": "r²SCAN", "program": "our DFT code", "energy_above_hull_meV_per_atom": 31, "magnetic_order": "antiferromagnetic"}, "notes_on_the_results": {"notes": ["Within 1.5 eV of the Fermi level the density of states, per eV and atom and averaged over about 0.1 eV, is highest (1.28) at +1.30 eV. Within 1.5 eV of the Fermi level it is lowest (0.68) at +0.70 eV.", "The remaining notes are on the crystal's structure and ground state.", "The crystal's relaxation began in space group C2/m with 6 atoms in the primitive cell, and didn't keep that symmetry.", "The crystal lies 31 meV per atom above another structure of this formula, one from OQMD in space group P6_3/mmc.", "The starting and relaxed structures are both distorted forms of one more symmetric crystal, but about different axes of it. The given structure, and any values by direction, are those of one domain of that distortion. A mixture of domains, or warmth, could average the distortion out."]}, "run_times": {"this_property": ["Our DFT code, r²SCAN single point with density of states (12 atoms, 9×9×9 k-mesh, 16×16×16 k-mesh for the density of states, spin-polarised): 5.3 min on 16 vCPUs (Intel Xeon)."]}}